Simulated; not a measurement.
{"formula": "Ti4GaSbN2", "space_group": "P-6m2", "property": "Mössbauer parameters", "of": {"nucleus": "121Sb"}, "method": {"name": "r²SCAN", "program": "dft", "known_error": "In our tests its isomer shifts missed 16 measured ones by 0.5 mm/s on average, and its quadrupole couplings missed 83 measured ones of various elements, three of them Sb's, by 10% in the median."}, "notes": ["The parameters are for atoms at rest. Velocities are for the γ ray of 37.13 keV. The coupling is eQVzz, for the ground level's tabulated quadrupole moment Q of −543 mb (Stone, IAEA, INDC(NDS)-0833, 2021).", "The hyperfine field rests on the calculated magnetic order, leaves out its orbital and dipolar parts, and isn't given as a value. At Sb in Pd₂MnSb it was 15% too large (Phys. Rev. C 13, OSTI 7362589).", "The isomer shift is against InSb, from the density at the nucleus by a straight line that is fitted to the measured shifts of 16 sites. In our tests that line put InSb itself at +0.47 mm/s, and not at zero. How well it ranks similar crystals hasn't been tested.", "Spin–orbit coupling is left out, which can move the gradients at and beside Sb. In our tests it moved some heavy elements' by next to nothing, and Bi's in Bi₂Se₃ by over half.", "The gradients are those of the magnetic state, whose order, uneven filling of the orbitals or slight distortion can give a site a gradient or an asymmetry that the structure's symmetry forbids."], "caution": "The crystal's structure or ground state is in some doubt; see the notes after the results.", "structure": {"cell": {"a": 3.13, "c": 12.969}, "sites": [["Ti", "2g", 0, 0, 0.331], ["Ti", "2h", "1/3", "2/3", 0.1646], ["Ga", "1a", 0, 0, 0], ["Sb", "1d", "1/3", "2/3", 0.5], ["N", "2i", "2/3", "1/3", 0.2468]], "relaxed_in": "r²SCAN", "starting_structure": "a calculated one from the Open Quantum Materials Database"}, "values": {"sites": {"Sb": {"isomer_shift_mm_per_s": 0.26, "quadrupole_coupling_mm_per_s": 9.21, "Vzz_1e21_V_per_m2": -21.0, "asymmetry": 0, "Vzz_axis": "along c", "contact_hyperfine_field_T": null}}}, "ground_state": {"method": "r²SCAN", "program": "dft", "energy_above_hull_meV_per_atom": 118, "magnetic_order": "ferromagnetic", "kind_of_order_is_decided_in_this_method": false}, "notes_on_the_results": {"notes": ["At Sb the calculation gives a contact hyperfine field of −0.6 T, counted as positive along the crystal's net spin moment.", "By Löwdin's projections, Sb's valence shell holds 1.60 s and 3.62 p electrons, of which the p orbital along the axis of Vzz holds 1.38 electrons, and the two across it 1.12 each on average. These counts move charge from anions to cations, so they compare only between sites with like neighbours, and to about 0.03 electron. In our tests such counts followed large changes of a gradient, but not always those of about 10%. In a few test crystals an s electron was worth about −19 mm/s of shift, and a p electron +1.", "The remaining notes are on the crystal's structure and ground state.", "The magnetic order is undecided, since the lowest states are too close to rank with confidence. DFT often gives a metal weak moments that the real one lacks, so this one's may not be real."]}, "run_times": {"this_property": ["r²SCAN single point with electric field gradients, 2 runs (8 atoms, spin-polarised): 36 s (2,000 k-points) and 57 s (4,732 k-points) on 16 vCPUs.", "r²SCAN single point (8 atoms, 1,024 k-points, spin-polarised): 2.1 min on 4 vCPUs (Intel Xeon).", "Together these used 33 vCPU-minutes."]}}